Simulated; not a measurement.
{"formula": "Ni2CuSb", "space_group": "Fm-3m", "property": "phonon-limited electrical resistivity", "method": {"name": "An attempt at harmonic phonons and their coupling to the electrons by linear response in PBEsol, with spin–orbit coupling", "program": "dft", "known_error": "In our tests on 16 heavy metals it gave 0.6 to 1.3 times the measured resistivities, and typically 0.85 times."}, "notes": ["The second relaxation has no spin–orbit coupling.", "It's in PBEsol since we don't run r²SCAN's linear response with spin–orbit coupling."], "structure": {"cell": {"a": 5.924}, "sites": [["Ni", "8c", 0.25, 0.25, 0.25], ["Cu", "4a", 0, 0, 0], ["Sb", "4b", 0.5, 0.5, 0.5]], "relaxed_in": "r²SCAN", "starting_structure": "a calculated one from the Materials Project"}, "values": {"resistivity_300K_microohm_cm": null}, "ground_state": {"method": "r²SCAN", "program": "dft", "energy_above_hull_meV_per_atom": 67, "magnetic_order": "none"}, "notes_on_the_results": {"notes": ["No value is given. In PBEsol it has an imaginary harmonic phonon, of 5.0i meV at q = (0.67, 0.67, 0) in the reciprocal axes of the cell that is given. The crystal may distort, or be held by its atoms' own motion, or the functional may be wrong. In that phonon, Ni has 63% of the atoms' mean square displacement, Sb 20% and Cu 18%. Of the mean square motion between Ni and its nearest neighbours (Cu and Sb), 1% is along the bonds and the rest across them. For the linear response, the crystal was first relaxed again in PBEsol, where its volume is 1.1% smaller."]}, "run_times": {"this_property": ["PBEsol single point (4 atoms, 6×6×6 k-mesh): 5 s on 4 vCPUs (Intel Xeon).", "PBEsol relaxation, 2 runs (4 atoms, 5 steps): 6 s (9×9×9 k-mesh) and 15 s (16×16×16 k-mesh) on 4 vCPUs (Intel Xeon).", "PBEsol+SOC DFPT electron–phonon coupling with its ground state, Boltzmann resistivity and Eliashberg equations, stopped early after an imaginary phonon (4 atoms, 9×9×9 k-mesh, 3×3×3 q-mesh): 86 s on 60 vCPUs (Intel Xeon).", "Together these used 88 vCPU-minutes."]}}